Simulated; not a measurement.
{"subject": "Diffusion of one Sb adatom on 4H-SiC(0001), with one H on each top Si atom", "series": ["Adatoms on 4H-SiC(0001), with one H on each top Si atom, in which the adatom changes"], "substrate": "The cell has C₄₈H₂₄Si₄₈ and one adatom, in 10.65 × 10.65 Å at 120°, and is 26.3 Å high. The slab was cut from the bulk crystal, with 4 bilayers and an H-capped back. The lowest bilayer and its H are held. Its lattice constants are r²SCAN+rVV10's. It ends on a hexagonally stacked bilayer, which is one of this polytype's two sorts of terrace. The clean slab was relaxed in each semilocal method, also from one random shake, which found nothing lower by over 0.02 eV.", "method": {"r²SCAN+rVV10": "Plane-wave PAW in the DFT code, with a cutoff of 510 eV (the middle of a smooth one), 2 × 2 k-points centred on Γ, Gaussian smearing of 0.01 eV extrapolated to zero, and a dipole correction. Spin is collinear, with a free moment. Each site and saddle is converged to 0.03 eV/Å on DFT's own forces, and each saddle's DFT curvature along its path is negative or nearly zero, unless a doubt says otherwise. Forces had an SCF tolerance of 1e-6 eV an atom, which is looser than the default. Each energy had the default, and the program's search for lower electronic states.", "rev-vdW-DF2": "Converged in the same way in the same cell, with a cutoff of 510 eV. r²SCAN+rVV10's points didn't give its barriers, so it had a search of its own, from those paths.", "PBEsol": "Converged in the same way in the same cell, with a cutoff of 510 eV. r²SCAN+rVV10's points didn't give its barriers, so it had a search of its own, from those paths.", "HSE06+D3(BJ)": "Single points on r²SCAN+rVV10's structures, at 510 eV, with the search for lower electronic states. D3 has its published weights, under which its coefficients can jump along a path, so the barriers are HSE06's without it. Only each route's highest saddle was repeated.", "search": "The learned potential PET-MAD-S v1.6.0, corrected to this case's 34 r²SCAN+rVV10 points, proposed the structures. From 6 unlike places it found 4 sites and traced 10 paths between sites. Exchange with the surface's atoms isn't covered. Every energy here is DFT's, but which sites a saddle joins, and the stability of each point in other directions, rest on that corrected potential. Two uncorrected potentials also relaxed starts on and between the surface's caps, and gave no new low site. One more round let routes stop at minima beneath the surface that lie above the lowest site, and gave no clearly lower route on the corrected potential.", "left_out": "The energies have no zero-point or thermal part, and no spin–orbit coupling. The cell is neutral, and the surface has no defects but those named."}, "known_errors": ["Against 87 measured barriers on flat faces, mostly of metals, r²SCAN+rVV10's median error is 26% (0.08 eV), more often too high than too low, which misses our mark of 20%. Between cases that share an adatom or a substrate and differ by over 0.1 eV, it has the right order in 169 of 186 pairs, with a mean error of 47% of the mean difference. The measurements have errors too, and those of different laboratories sometimes differ severalfold. Only 9 of them aren't on metals (Ge(001), Si(001), TiO2(110), graphene), and there the median error is 31% (0.09 eV), or 26% in PBEsol.", "Against 26 measured adsorption energies of metal atoms, nearly all on metals, r²SCAN+rVV10's median error is 26% (0.53 eV; always guessing the measured median gives 15%), and it binds too strongly in 21. That misses our mark of 10%.", "A harder search from other starts, begun on another potential, was made for 19 random cases of this sort (4 slower ones, on the less symmetric faces above all, had not ended, and may do worse). It changed 1 of 18 barriers by over 0.03 eV (+0.12 eV), and 3 more had a value in only one of the searches. Rearranged structures are only met by chance, and it met one over 0.1 eV below the usual search's lowest in 4 of those cases. In one its lowest site was 0.1 eV (3%) lower.", "Thicker or wider slabs of this sort weren't tried with an adatom."], "meanings": "An adsorption energy is from the clean slab and the free atom, and is negative where the atom binds. A barrier for hopping is the highest saddle on the lowest route that was found from the adatom's lowest site to a copy of it, less that site's energy. A structure counts as rearranged, and not as a site, if an atom of the slab has left its place, or if the adatom lies over 2 Å below where it would touch the slab from above (by covalent radii). Hydrogen isn't counted in that height, and at a site the hydrogens may have turned, and one may have left its atom, by up to 4.2 Å.", "doubts": ["Some of these results are doubtful; see the notes after them."], "energies_eV": {"barrier for hopping, in the easiest direction": {"r²SCAN+rVV10": 1.684, "PBEsol": 1.877, "HSE06": 1.674}, "adsorption energy": {"r²SCAN+rVV10": -1.127, "rev-vdW-DF2": -1.236, "PBEsol": -1.357, "HSE06+D3(BJ)": -1.375}}, "not_found": ["rev-vdW-DF2 has no barrier for hopping in the easiest direction, as it didn't converge on a saddle at the top of the path."], "agreement_between_methods": ["The barrier for hopping spans 0.203 eV among these 3 methods, or 12% of their mean size.", "The adsorption energy spans 0.248 eV among these 4 methods, or 19% of their mean size.", "They agree on the sign of each energy that more than one of them gives."], "rates_per_second": {"about": "At 25, 100, 250 and 400 °C, for crossing one copy of that saddle from the site that its barrier counts from, by transition-state theory with no tunnelling or recrossing. Every method takes r²SCAN+rVV10's prefactors, which treat the adatom alone, on a held slab, as a quantum harmonic oscillator. The prefactors haven't been checked against measurements, and an error of 0.1 eV in a barrier changes a rate 49-fold at 25 °C and 5.6-fold at 400 °C.", "hopping, in the easiest direction": {"prefactor": "4.3e13, 4.2e13, 4.2e13, 4.2e13 (from vibrations of 1.4, 4.1 and 5.5 THz at the site, and 0.7 and 1.0 THz across the saddle)", "r²SCAN+rVV10": "1.5e-15, 7.7e-10, 2.5e-3, 1.0e1", "PBEsol": "8.1e-19, 1.9e-12, 3.5e-5, 3.7e-1", "HSE06": "2.2e-15, 1.0e-9, 3.1e-3, 1.2e1", "fastest_over_slowest": "2.7e3, 5.5e2, 90, 33"}}, "routes_in_r²SCAN+rVV10": {"barrier for hopping, in the easiest direction": "Routes of this height span the whole plane. On the corrected potential one of them has 8 moves, of 0.2, 0.2, 0.2, 1.9, 1.0, 1.0, 1.9 and 0.2 Å, and advances by (0.0, 3.1) Å. A move of under 0.3 Å is the surface's own rearrangement, such as a dimer's flip."}, "sites_and_saddles_in_r²SCAN+rVV10": {"lowest site": {"nearest_neighbours_A": "1 H at 1.71, 1 Si at 2.62", "height_over_the_clean_slab's_outermost_atom_A": 1.17, "most_displaced_atom_of_the_slab": "H, by 2.01 Å, with its neighbours 1 Sb at 1.71 Å", "adatom's_Bader_charge_e": 0.32, "adatom's_Hirshfeld_moment_muB": 0.81, "cell's_moment_muB": 1.0, "highest_filled_and_lowest_empty_level_at_the_sampled_k_points_from_the_vacuum_eV": {"r²SCAN+rVV10": [-5.69, -3.97], "HSE06+D3(BJ)": [-5.91, -3.73]}, "atoms_around_the_adatom_A": "Sb 0.00 0.00 0.00; H 0.84 -1.48 0.19; Si 0.11 -0.18 -2.61; H -2.58 1.37 -1.18; H 0.11 2.92 -1.18; H -2.58 -1.74 -1.17; H 2.80 1.36 -1.17; H 2.82 -1.74 -1.17; H 0.10 -3.32 -1.17; C -0.78 1.35 -3.27; C -0.78 -1.73 -3.26; C 1.89 -0.19 -3.26; Si -2.56 1.36 -2.67; Si 0.11 2.90 -2.67; Si -2.56 -1.73 -2.66; Si 2.78 1.35 -2.66"}, "saddle of the hop": {"energy_over_the_lowest_site_eV": 1.684, "nearest_neighbours_A": "1 H at 1.94, 1 H at 3.28, 1 H at 3.29, 1 Si at 3.36", "height_over_the_clean_slab's_outermost_atom_A": 1.79, "most_displaced_atom_of_the_slab": "H, by 0.32 Å", "adatom's_Bader_charge_e": 0.04, "adatom's_Hirshfeld_moment_muB": 0.94, "cell's_moment_muB": 1.0, "highest_filled_and_lowest_empty_level_at_the_sampled_k_points_from_the_vacuum_eV": {"r²SCAN+rVV10": [-4.55, -3.73], "HSE06+D3(BJ)": [-4.71, -3.52]}, "adatom's_rough_share_of_the_motion_along_the_path": 0.71, "atoms_around_the_adatom_A": "Sb 0.00 0.00 0.00; H -0.37 -0.66 -1.78; H -0.23 2.74 -1.79; H 2.50 1.17 -1.79; Si -0.22 -0.39 -3.33; H -2.88 1.16 -1.79; H 2.45 -1.93 -1.79; H -2.87 -1.92 -1.80; H -0.22 -3.45 -1.80"}, "other site 1": {"energy_over_the_lowest_site_eV": 0.012, "nearest_neighbours_A": "1 H at 1.71, 1 Si at 2.62", "height_over_the_clean_slab's_outermost_atom_A": 1.18, "most_displaced_atom_of_the_slab": "H, by 2.03 Å, with its neighbours 1 Sb at 1.71 Å", "adatom's_Bader_charge_e": 0.32, "adatom's_Hirshfeld_moment_muB": 0.82, "cell's_moment_muB": 1.0, "highest_filled_and_lowest_empty_level_at_the_sampled_k_points_from_the_vacuum_eV": {"r²SCAN+rVV10": [-5.68, -3.93]}, "atoms_around_the_adatom_A": "Sb 0.00 0.00 0.00; H -0.92 1.44 0.17; Si -0.10 0.15 -2.62; H 2.58 -1.40 -1.19; H -0.10 -2.95 -1.19; H 2.57 1.69 -1.18; H -2.77 -1.39 -1.18; H -0.09 3.28 -1.18; H -2.82 1.71 -1.18; C 1.67 0.15 -3.28; C -0.99 -1.39 -3.28; C -0.99 1.69 -3.26; Si 2.57 -1.39 -2.68; Si -0.10 -2.93 -2.68; Si 2.56 1.69 -2.67; Si -2.77 -1.39 -2.67; Si -0.10 3.24 -2.67"}}, "in_the_other_searches": {"rev-vdW-DF2": {"lowest site": {"nearest_neighbours_A": "1 H at 1.73, 1 Si at 2.63", "size_of_the_adatom's_moment_muB": 0.8}}, "PBEsol": {"lowest site": {"nearest_neighbours_A": "1 H at 1.72, 1 Si at 2.60", "size_of_the_adatom's_moment_muB": 0.78}, "saddle of the easiest hop": {"nearest_neighbours_A": "2 H at 2.14, 2 Si at 2.81", "size_of_the_adatom's_moment_muB": 0.66}}}, "clean_surface": {"band_edges_on_a_Γ_centred_3x3_mesh_from_the_vacuum_eV": {"r²SCAN+rVV10": [-6.13, -3.29], "HSE06+D3(BJ)": [-6.49, -3.07]}, "the_same_at_the_k_points_of_the_adatom's_runs,_which_can_miss_the_edges": {"r²SCAN+rVV10": [-6.13, -3.29], "HSE06+D3(BJ)": [-6.49, -3.07]}}, "free_atom": {"moment_muB": {"r²SCAN+rVV10": 3.0, "rev-vdW-DF2": 3.0, "PBEsol": 3.0, "HSE06+D3(BJ)": 3.0}}, "notes_on_the_results": {"doubts": ["In r²SCAN+rVV10, PBEsol and HSE06 a saddle lies above the free atom, so the atom may leave the surface before it makes that hop.", "At the lowest site one Si–H bond has gone from 1.49 to 3.17 Å, with that H 1.71 Å from the adatom. So the adsorption energy includes a partial or whole reaction with the surface, and a hop may break and remake such bonds. Routes on which the atom carries that H away weren't counted, and may be far easier."]}, "run_times": ["r²SCAN+rVV10 relaxation of a clean slab (120 atoms): 69 s on 16 vCPUs (AMD EPYC).", "search for sites and paths on the learned potential PET-MAD-S v1.6.0 (121 atoms): 212 s on 16 vCPUs (AMD EPYC).", "r²SCAN+rVV10 single points that steer the search in the DFT code, 12 runs (121 atoms): 13 to 21 s each on one H100.", "search for sites and paths on the learned potential PET-MAD-S v1.6.0, corrected to the DFT points so far, 17 runs (121 atoms): 158 to 1,694 s each on 16 vCPUs (AMD EPYC, Intel Xeon).", "r²SCAN+rVV10 points that settle a minimum, and its search for lower states, in the DFT code, 2 runs (121 atoms): 30 to 37 s each on one H100.", "r²SCAN+rVV10 points that settle a saddle, and its search for lower states, in the DFT code (121 atoms): 79 s on one H100.", "search for sites between the caps, on the learned potential PET-MAD-S v1.6.0 (121 atoms): 74 s on 16 vCPUs (AMD EPYC).", "search for sites between the caps, on the learned potential PET-OMat-S v1.0.0 (121 atoms): 42 s on 16 vCPUs (Intel Xeon).", "r²SCAN+rVV10 single point of a clean slab, with the search for lower states, in the DFT code (120 atoms): 82 s on 16 vCPUs (AMD EPYC).", "r²SCAN+rVV10 states of a free atom in the DFT code (1 atoms): 122 s on 8 vCPUs (AMD EPYC).", "r²SCAN+rVV10 single point of a clean slab, for its band edges, in the DFT code (120 atoms): 12 s on one H200.", "r²SCAN+rVV10 single points for the adatom's vibrations in the DFT code, 2 runs (121 atoms): 20 to 28 s each on one H100.", "rev-vdW-DF2 relaxation of a clean slab, 2 runs (120 atoms): 32 to 186 s each on 16 vCPUs (Intel Xeon, Intel Xeon 6975P-C).", "rev-vdW-DF2 single point of a clean slab, with the search for lower states, in the DFT code (120 atoms): 129 s on 16 vCPUs (Intel Xeon).", "rev-vdW-DF2 states of a free atom in the DFT code (1 atoms): 109 s on 8 vCPUs (Intel Xeon).", "rev-vdW-DF2 points that settle a minimum, and its search for lower states, in the DFT code, 2 runs (121 atoms): 24 to 27 s each on one H100.", "rev-vdW-DF2 points that settle a saddle, and its search for lower states, in the DFT code, 7 runs (121 atoms): 46 to 267 s each on one H100.", "rev-vdW-DF2 single points that steer the search in the DFT code, 10 runs (121 atoms): 11 to 20 s each on one H100.", "PBEsol relaxation of a clean slab, 2 runs (120 atoms): 14 to 62 s each on 16 vCPUs (AMD EPYC, Intel Xeon 6975P-C).", "PBEsol single point of a clean slab, with the search for lower states, in the DFT code (120 atoms): 102 s on 16 vCPUs (Intel Xeon).", "PBEsol states of a free atom in the DFT code (1 atoms): 46 s on 8 vCPUs (Intel Xeon).", "PBEsol points that settle a minimum, and its search for lower states, in the DFT code, 2 runs (121 atoms): 29 s each on one H100.", "PBEsol points that settle a saddle, and its search for lower states, in the DFT code, 2 runs (121 atoms): 40 to 49 s each on one H100.", "PBEsol single points that steer the search in the DFT code, 4 runs (121 atoms): 10 to 14 s each on one H100.", "HSE06+D3(BJ) single point of a clean slab, with the search for lower states, in the DFT code (120 atoms): 382 s on 32 vCPUs (AMD EPYC).", "HSE06+D3(BJ) states of a free atom in the DFT code (1 atoms): 38 s on 8 vCPUs (Intel Xeon).", "HSE06+D3(BJ) single point of a clean slab, for its band edges, in the DFT code (120 atoms): 96 s on 32 vCPUs (AMD EPYC 9755).", "HSE06+D3(BJ) single points, with the search for lower states, in the DFT code (121 atoms): 66 s on one H100."]}